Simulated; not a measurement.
{"formula": "Sn2O(CO3)", "space_group": "P2_12_12_1", "property": "relaxed structure and formation energy", "method": {"name": "r²SCAN", "program": "dft", "known_error": "On oxides and halides in our tests, it missed measured formation enthalpies by 0.07 eV per atom and volumes by 1% on average. Its competing phases and elements may have used any of our builds. Put on one zero, their energies agreed within 0.13 meV per atom in nine of ten, but about one magnetic run in fifty ended in another state."}, "notes": ["A learned potential took the relaxation's first steps, and DFT finished it. No distortion of lower symmetry was looked for, except any that an order of spins or orbitals brings, so the crystal may be unstable against one.", "The values with spin–orbit coupling rest on a further run, with no atom moved. All the others leave it out.", "The hull is built from a list of measured and predicted phases of these elements, in the same method. Most of those were relaxed by a learned potential and then loosely by DFT, which in a few left the potential's cell as it was.", "A label such as Sn1 counts that element's sites, in the structure's order.", "Our list of phases has no other structure of this formula, so none was compared.", "The gap in r²SCAN is typically 20 to 30% too narrow, by our tests."], "structure": {"cell": {"a": 5.262, "b": 9.082, "c": 9.61}, "sites": [["Sn", "4a", 0.1719, 0.0988, 0.5003], ["Sn", "4a", 0.1907, 0.6794, 0.7091], ["C", "4a", 0.2611, 0.3567, 0.7382], ["O", "4a", 0.0193, 0.5885, 0.2129], ["O", "4a", 0.0666, 0.4412, 0.752], ["O", "4a", 0.1811, 0.697, 0.9279], ["O", "4a", 0.2327, 0.2162, 0.7499]], "relaxed_in": "r²SCAN", "before_relaxation": {"source": "a guess, made by putting other elements into another crystal's structure, and relaxing or resizing it with learned potentials", "space_group": "P2_12_12_1", "cell": {"a": 5.288, "b": 9.224, "c": 9.637}, "sites": [["Sn", "4a", 0.1608, 0.1025, 0.4919], ["Sn", "4a", 0.1968, 0.6678, 0.7109], ["C", "4a", 0.2478, 0.3554, 0.7412], ["O", "4a", 0.0336, 0.5891, 0.2168], ["O", "4a", 0.0548, 0.4394, 0.7537], ["O", "4a", 0.1948, 0.6929, 0.9289], ["O", "4a", 0.2214, 0.2175, 0.7525]]}}, "values": {"formation_energy_eV_per_atom": -1.383, "energy_above_hull_meV_per_atom": 220, "cohesive_energy_eV_per_atom": 5.03, "band_gap_eV": 3.54, "gap_is_direct": false, "least_direct_gap_eV": 3.76, "density_g_per_cm3": 4.53, "volume_Å3_per_atom": 16.4, "magnetic_order": "none", "formation_energy_with_spin_orbit_eV_per_atom": -1.375, "band_gap_with_spin_orbit_eV": 3.5, "least_direct_gap_with_spin_orbit_eV": 3.68, "dimensions_of_bonding": 3, "is_polar": false, "nearest_neighbours_Å": {"C–O": 1.28, "Sn–O": 2.11}, "neighbours": {"Sn1": "4 O (3 at 2.13 to 2.28 and 1 at 2.64 Å) [SnO₄, all to one side, with angles of 69 to 152°; 1 more O at 3.05 Å]", "Sn2": "6 O (3 at 2.11 to 2.30 and 3 at 2.76 to 2.87 Å) [SnO₃ trigonal pyramid; 1 more O at 3.08 Å]", "C": "3 O (1 at 1.28 and 2 at 1.29 Å)", "O1": "1 C at 1.28 Å and 3 Sn (1 at 2.28, 1 at 2.83 and 1 at 2.87 Å)", "O2 and O4": "1 C at 1.29 Å and 2 Sn (1 at 2.29 to 2.30 and 1 at 2.64 to 2.76 Å)", "O3": "3 Sn (1 at 2.11, 1 at 2.13 and 1 at 2.17 Å)"}, "shortest_distances_of_other_pairs_Å": {"Sn–C": 2.92, "Sn–Sn": 3.46}, "lowest_mixture_of_other_formulas": [{"formula": "SnO2", "space_group": "P4_2/mnm", "share_of_atoms": 0.857, "formation_energy_eV_per_atom": -1.869, "structure_is_from": "the Materials Project"}, {"formula": "C", "share_of_atoms": 0.143}], "energy_above_that_mixture_meV_per_atom": 220}, "notes_on_the_results": {"notes": ["Through its 4 O, Sn1 shares edges with 2 Sn, and corners with 3 Sn (Sn–O–Sn 105 to 124°) and 2 C. Through its 6 O, Sn2 shares edges with 2 Sn and 2 C, and corners with 5 Sn (Sn–O–Sn 105 to 167°) and 1 C. Through its 3 O, C shares edges with 2 Sn, and corners with 3 Sn.", "The formation energy is relative to grey Sn, graphite and O₂ molecules.", "No moments survive from a start with parallel spins.", "The band gap is indirect, from Γ to a point near k = (0.41, 0.33, 0.29). The least direct gap lies at a point near k = (0.05, 0, 0.21). Here k is in the reciprocal axes of the conventional cell."]}, "run_times": {"relaxation_and_ground_state": ["The learned potential PET-MAD, first guess at the structure, which DFT may not use (28 atoms): 24 s on 4 vCPUs (AMD EPYC).", "r²SCAN single point, 2 runs (28 atoms): 15 s (16 k-points) and 24 s (24 k-points, spin-polarised) on 4 vCPUs (AMD EPYC).", "r²SCAN single point (28 atoms, 90 k-points): 17 s on 16 vCPUs (AMD EPYC).", "r²SCAN relaxation (28 atoms, 24 k-points, 7 steps): 38 s on 16 vCPUs (Intel Xeon).", "r²SCAN single point with band energies, 3 runs (28 atoms, 24 k-points): from 12 s (bands at 36 k-points) to 28 s (bands at 73 k-points) on 16 vCPUs (AMD EPYC), summing to 64 s.", "r²SCAN+SOC single point with band energies (28 atoms, 16 k-points, bands at 13 k-points): 32 s on 16 vCPUs (AMD EPYC).", "Together these used 44 vCPU-minutes."]}}